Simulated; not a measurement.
{"formula": "Fe4Pd15Ag", "space_group": "P4/mmm", "property": "magnetic ground state among collinear orders", "method": {"name": "r²SCAN", "program": "dft", "known_error": "On metals of V to Ni other than oxides and halides in our tests, it told rightly whether a magnet has a net moment or is an antiferromagnet in 82 of 96, made strong magnets' net moments 14% too large on average, and gave moments to 13 of 22 that have no magnetic order. Its competing phases and elements may have used any of our builds. Put on one zero, their energies agreed within 0.13 meV per atom in nine of ten, but about one magnetic run in fifty ended in another state."}, "notes": ["The moments are spins alone, and a site's is that within a sphere whose radius is about 0.4 of its atom's shortest bond.", "A label such as Fe1 counts that element's sites, in the structure's order.", "Moments that are too large can reverse the polarisation's sign, as they do in iron.", "r²SCAN puts the magnetic metals Cr, Fe and Co too low in energy beside many of their compounds, so one that has been made can seem unstable, most of all where that element is among its competing phases.", "In our tests r²SCAN made most magnetic metals' net moments too large, a few by over half. A weak moment can be several times too large, and even a large one may not be real."], "caution": "Some of these results are doubtful; see the notes after them.", "values": {"magnetic_order": "ferromagnetic", "kind_of_order_is_decided_in_this_method": true, "net_moment_μB_per_formula_unit": 18.49, "magnetisation_T": 0.74, "site_moments_μB": {"Fe1": 3.55, "Fe2": 3.56, "Pd1": 0.23, "Pd2": 0.36, "Pd3": 0.36, "Pd4": 0.36, "Pd5": 0.31, "Pd6": 0.36}, "spin_polarisation_at_fermi_level_percent": -56, "list_of_orders": [{"order": "parallel spins", "energy_meV_per_magnetic_atom": 0}, {"order": "spins opposed in none of the Fe2–Fe2 pairs at 3.84 Å, none of the Fe1–Fe2 pairs at 3.88 Å, none of the Fe1–Fe1 pairs at 3.88 Å and all at 7.77 Å", "energy_meV_per_magnetic_atom": 8.5}, {"order": "spins opposed in all of the Fe2–Fe2 pairs at 3.84 Å, none of the Fe1–Fe2 pairs at 3.88 Å, none of the Fe1–Fe1 pairs at 3.88 Å and none at 7.77 Å", "energy_meV_per_magnetic_atom": 39}]}, "structure": {"cell": {"a": 3.883, "c": 19.361}, "sites": [["Fe", "2g", 0, 0, 0.2007], ["Fe", "2g", 0, 0, 0.4009], ["Pd", "1c", 0.5, 0.5, 0], ["Pd", "2e", 0, 0.5, 0.5], ["Pd", "2h", 0.5, 0.5, 0.2044], ["Pd", "2h", 0.5, 0.5, 0.4012], ["Pd", "4i", 0, 0.5, 0.1067], ["Pd", "4i", 0, 0.5, 0.3027], ["Ag", "1a", 0, 0, 0]], "relaxed_in": "r²SCAN", "starting_structure": "a calculated one from the Alexandria database"}, "ground_state": {"method": "r²SCAN", "program": "dft", "energy_above_hull_meV_per_atom": 15}, "notes_on_the_results": {"notes": ["By their coarse meshes of k-points, the list's energies can be several meV off.", "The polarisation is averaged over about 0.1 eV, and is negative since it favours the minority spin.", "This is the lowest state found from 27 collinear starts. The list's distances and energies, per Fe, are from rougher runs with fewer k-points, on the structure relaxed from parallel spins. With the full k-points, and relaxed only where that promised a gain, the best other state lies 13.8 meV per Fe higher. The list leaves out further states, from +51 up."]}}